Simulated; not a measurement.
{"material": "PdAl", "family": "alloyed compounds of solder joints and wire bonds", "design": {"compound": "PdAl", "pad_additive": "none", "pad_percent": 50, "solder_additive": "none", "solder_percent": 10}, "formula": "PdAl", "started_from": "a structure of the plain compound from a list of calculated crystals, which a learned potential may have relaxed", "space_group_of_that_start": "P2_13", "method": "r²SCAN, at 0 K, with the cell and atoms relaxed and without spin–orbit coupling", "check_against_measurements": {"summary": "For plain compounds the change of volume passed its check against diffraction, where differences between two missed by 1.6 percentage points (root mean square, 106 crystals), or 2.1 for those of Fe and Co (19). So did an additive's effect on it in alloys without Fe or Co, missing by 0.8 in 10 series. The heat was compared with calorimetry on 52 crystals, and on 11 additions, whose effects it missed by 3.7 kJ for each mole of atoms, against a bar of 2.5, and the energy above rivals is unchecked.", "properties": {"change of volume": {"bar": "missed, with an error in an additive's effect of 1.01 percentage points in alloys with Fe or Co, the only ones that missed, against a bar of 1 and 1.7 for predicting no change", "least_change_taken_as_resolved": "2.2 percentage points"}, "heat of reaction": {"bar": "missed, with an error in a change of 11 kJ for each mole of atoms, against a bar of 8 and 27 for predicting no change", "least_change_taken_as_resolved": "11.1 kJ/mol of atoms"}}}, "warnings": "The compound is in the lowest of the ordered structures that were tried, which isn't always the one that is known, and it may form only when hot or under pressure. Most measured compounds of Cu, Ni, Fe and Co give out more heat than is calculated, so a positive heat needn't mean that one doesn't form. The rivals are the elements and a list of binary compounds, calculated in the same way, with no solid solutions or ternary compounds. Phonons aren't tested.", "volume_change_on_forming_from_the_solid_elements_percent": -6.68, "heat_of_formation_kJ_per_mole_of_atoms": -90.08, "energy_above_its_rivals_kJ_per_mole_of_atoms": -9.72, "rivals_lowest_mixture_by_shares_of_the_atoms": {"Pd2Al3": 0.556, "Pd5Al3": 0.444}, "largest_move_of_an_atom_on_relaxing_angstrom": 0.0, "largest_strain_of_the_cells_shape_percent": 0.0, "passes_the_test_of_stability": true, "test_of_stability": "On relaxing, no atom moves by over 0.6 Å and the cell's shape strains by at most 12%. The crystal also lies at most 5 kJ for each mole of atoms above its rivals, or, if the compound without additives already lies above its own rivals, at most 5 kJ more than that.", "volume_cubic_angstrom_per_atom": 14.387, "density_g_per_cm3": 7.698, "structure_before_relaxing": {"cell_angstrom": [[4.9019, 0.0, 0.0], [0.0, 4.9019, 0.0], [0.0, 0.0, 4.9019]], "symbols": ["Al", "Al", "Al", "Al", "Pd", "Pd", "Pd", "Pd"], "fractional_positions": [[0.84489, 0.84489, 0.84489], [0.65511, 0.15511, 0.34489], [0.34489, 0.65511, 0.15511], [0.15511, 0.34489, 0.65511], [0.1476, 0.1476, 0.1476], [0.3524, 0.8524, 0.6476], [0.6476, 0.3524, 0.8524], [0.8524, 0.6476, 0.3524]]}, "structure_after_relaxing": {"cell_angstrom": [[4.8643, 0.0, 0.0], [0.0, 4.8643, 0.0], [0.0, 0.0, 4.8643]], "symbols": ["Al", "Al", "Al", "Al", "Pd", "Pd", "Pd", "Pd"], "fractional_positions": [[0.84455, 0.84455, 0.84455], [0.65545, 0.15545, 0.34455], [0.34455, 0.65545, 0.15545], [0.15545, 0.34455, 0.65545], [0.14781, 0.14781, 0.14781], [0.35219, 0.85219, 0.64781], [0.64781, 0.35219, 0.85219], [0.85219, 0.64781, 0.35219]]}, "unused_percentage": "Where the design's additive is \"none\", nothing is added, and the percentage beside it has no effect.", "run_times": ["r²SCAN relaxation of the cell, 2 runs (8 atoms): 8 to 10 s each on 16 vCPUs (AMD EPYC).", "r²SCAN bands in the DFT code (8 atoms): 11 s on 16 vCPUs (AMD EPYC)."]}